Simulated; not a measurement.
{"formula": "Na3ReO5", "space_group": "P3_121", "property": "electric field gradients and quadrupole couplings", "method": {"name": "r²SCAN", "program": "dft", "known_error": "In our tests on 74 crystals, 83 quadrupole couplings of various elements lay typically 10% from the measured ones, and within 25% four times in five, though small ones can be far off."}, "notes": ["The gradients are for atoms at rest. Vzz is the tensor's principal value of largest size. A coupling is the size of eQVzz/h, for the isotope's tabulated quadrupole moment Q (Stone, IAEA, INDC(NDS)-0833, 2021). A site's number counts its element's sites in the structure's order. The gradients are calculated with harder PAW data than usual, which can change the gradients at elements other than Re by about a tenth.", "Spin–orbit coupling is left out, which can move the gradients at and beside Re. In our tests it moved some heavy elements' by next to nothing, and Bi's in Bi₂Se₃ by over half.", "The remaining notes are on the crystal's structure and ground state.", "A measured crystal that otherwise matches it is reported with a distortion to a lower symmetry, which the calculated one lacks.", "The gap in r²SCAN is typically 20 to 30% too narrow, by our tests."], "caution": "Some of these results are doubtful; see the notes after them.", "values": {"sites": {"Na1": {"Vzz_1e21_V_per_m2": 2.07, "asymmetry": 0.1, "isotope": "23Na", "quadrupole_coupling_size_MHz": 5.21, "highest_NQR_line_MHz": 2.61}, "Na2": {"Vzz_1e21_V_per_m2": -0.83, "asymmetry": 0.69, "isotope": "23Na", "quadrupole_coupling_size_MHz": 2.1, "highest_NQR_line_MHz": 1.13}, "Re": {"Vzz_1e21_V_per_m2": -40.8, "asymmetry": 0.74, "Vzz_axis": "towards a neighbouring O", "isotope": "187Re", "quadrupole_coupling_size_MHz": 1916, "highest_NQR_line_MHz": 529}, "O1": {"Vzz_1e21_V_per_m2": 5.34, "asymmetry": 0.53, "isotope": "17O", "quadrupole_coupling_size_MHz": 3.3, "highest_NQR_line_MHz": 0.944}, "O2": {"Vzz_1e21_V_per_m2": -6.67, "asymmetry": 0.92, "isotope": "17O", "quadrupole_coupling_size_MHz": 4.13, "highest_NQR_line_MHz": 1.11}, "O3": {"Vzz_1e21_V_per_m2": 3.53, "asymmetry": 0.13, "isotope": "17O", "quadrupole_coupling_size_MHz": 2.19, "highest_NQR_line_MHz": 0.654}}}, "structure": {"cell": {"a": 5.492, "c": 13.563}, "sites": [["Na", "3a", 0.2772, 0, "1/3"], ["Na", "6c", 0.0755, 0.3771, 0.9175], ["Re", "3b", 0.3773, 0, "5/6"], ["O", "3b", 0.7003, 0, "5/6"], ["O", "6c", 0.1605, 0.8372, 0.9405], ["O", "6c", 0.1675, 0.6609, 0.7705]], "relaxed_in": "r²SCAN", "starting_structure": "a measured one from the Crystallography Open Database"}, "ground_state": {"method": "r²SCAN", "program": "dft", "energy_above_hull_meV_per_atom": 0, "magnetic_order": "none"}, "notes_on_the_results": {"notes": ["By Löwdin's projections, Re's d orbitals hold 4.58 electrons, and dxy + dx²−y² − (dxz + dyz)/2 − dz² is +0.05, with z along the axis of Vzz. These counts move charge from anions to cations, so they compare only between sites with like neighbours, and to about 0.03 electron. A positive imbalance makes Vzz more positive, but uneven p orbitals, which aren't counted, often outweigh it.", "Where the asymmetry is near 1, Vzz's sign and axis say little.", "The remaining notes are on the crystal's structure and ground state.", "The crystal's relaxation began in space group P3_1 with 27 atoms in the primitive cell, and ended within 0.03 Å of the higher symmetry of space group P3_121."]}, "run_times": {"this_property": ["r²SCAN single point with electric field gradients (27 atoms, 147 k-points, 800 eV cutoff): 27 s on 16 vCPUs (AMD EPYC).", "r²SCAN single point (27 atoms, 147 k-points): 16 s on 16 vCPUs (AMD EPYC).", "Together these used 11 vCPU-minutes."]}}